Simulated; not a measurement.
{"formula": "FrFeVF6", "space_group": "Imma", "property": "Bader charges", "method": {"name": "r²SCAN+U (U = 2.5 eV on Fe and 1 eV on V), with Bader's analysis of the density", "program": "our DFT code", "known_error": "In our tests on over 100 crystals, our DFT code's and VASP's mean charges of an element differed by 0.01 e in the median, and by about 0.3 e at most, in perchlorates, where our DFT code's match a calculation with all the electrons."}, "notes": ["A Bader charge is not an oxidation state: in a salt it's usually smaller, and in an alloy it also counts how the atoms share the space.", "Our own script averages the atoms' charges, and gives any maximum of the density on a bond between two like atoms of a non-metal or metalloid to those atoms.", "The values leave out spin–orbit coupling.", "The remaining notes are on the crystal's structure and ground state.", "Nearly all the compounds of Fr from which the hull is built are copies of like elements' compounds, so a missing competing phase is likelier than usual.", "In our tests on five chlorides and bromides, the gap in r²SCAN with a U was up to 1.5 eV too narrow. We have tested no fluoride, whose gap may be several eV too narrow.", "r²SCAN+U can choose the wrong magnetic order, or give one to a crystal that really has none."], "values": {"mean_charges_e": {"Fr": 0.96, "Fe": 1.62, "V": 2.12, "F": -0.78}, "mean_basin_volumes_Å3": {"Fr": 41.6, "Fe": 9.6, "V": 7.8, "F": 14.7}}, "structure": {"cell": {"a": 7.337, "b": 7.59, "c": 10.564}, "sites": [["Fr", "4e", 0, 0.25, 0.628], ["Fe", "4c", 0.25, 0.25, 0.25], ["V", "4a", 0, 0, 0], ["F", "4e", 0, 0.25, 0.3245], ["F", "4e", 0, 0.25, 0.9411], ["F", "16j", 0.186, 0.045, 0.123]], "relaxed_in": "r²SCAN+U (U = 2.5 eV on Fe and 1 eV on V)", "starting_structure": "a guess, made by putting other elements into another crystal's structure, with its cell estimated from like compounds, by learned potentials and a fit to DFT's volumes"}, "ground_state": {"method": "r²SCAN+U", "program": "our DFT code", "energy_above_hull_meV_per_atom": 0, "magnetic_order": "antiferromagnetic"}, "run_times": {"this_property": ["Our DFT code, r²SCAN+U single point with Bader charges (36 atoms, 64 k-points, spin-polarised): 96 s on 16 vCPUs (Intel Xeon)."]}}